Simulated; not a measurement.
{"formula": "Sc5TiAs6", "space_group": "C2/m", "property": "orbital make-up of the electronic states", "method": {"name": "r²SCAN, with Löwdin's projections of the states", "program": "our DFT code", "known_error": "In our tests on 61 crystals, our DFT code and VASP agreed within 0.05 eV on a centre and 1 point on a share nine times in ten, but another choice of orbitals often changes a share by 10 to 60% of itself, and typically moves a centre by 0.1 eV, or by 0.3 for an early metal's d and 0.7 for a metal's p."}, "notes": ["Our DFT code projects the states on free atoms' orbitals, made orthogonal by Löwdin's method, and our own script averages over energy, so counts and shares are approximate.", "A shell's centre is the mean energy of the middle 80% of its filled states, over all its element's atoms, and its marks are the means around their 10% and 90% points. Its count includes its share of the bonds, so a formally empty shell has one too.", "Energies are from the Fermi level, and states are counted down to −17 eV. A shell may have gaps between its marks, so its centre is a mean and needn't be a level. Weight in a distant band can pull a mark far out, and the centre too.", "Densities of states are of both spins, and are converged to about 5%, except beside narrow peaks and in dips. Those at the Fermi level are averaged over about 0.1 eV, so beside a steep edge they take in its tail.", "The rest of the states lies in shells that aren't named, such as most elements' outer s, or in no orbital, as between the atoms. Most metals' empty p shells aren't projected on, so their neighbours' counts and shares take in part of that weight.", "The d shell of Sc is wide enough to take in part of the neighbours' states, so its weight in the filled states and at the Fermi level can be too high."], "values": {"filled_shells": {"Sc 3d": {"electrons_per_atom": 1.8, "centre_eV": null, "lower_mark_eV": null, "upper_mark_eV": -1.1}, "Ti 3d": {"electrons_per_atom": 2.7, "centre_eV": -2.71, "lower_mark_eV": -6.0, "upper_mark_eV": -0.6}, "As 4s": {"electrons_per_atom": 1.6, "centre_eV": -11.15, "lower_mark_eV": -11.9, "upper_mark_eV": -10.1}, "As 4p": {"electrons_per_atom": 4.0, "centre_eV": -3.1, "lower_mark_eV": -4.7, "upper_mark_eV": -1.7}}, "states_at_the_fermi_level_per_eV_per_atom": 0.24, "mean_states_per_eV_per_atom_in_ranges_from_the_fermi_level": {"−1.5 to 0 eV": 0.17, "−0.3 to 0 eV": 0.19, "0 to 0.3 eV": 0.36, "0 to 1.5 eV": 0.69}, "shares_at_the_fermi_level_percent": {"Sc 3d": 44, "Ti 3d": 36, "As 4p": 16, "the rest": 4}, "states_at_the_fermi_level_per_eV_per_atom_of_its_element": {"Sc 3d": 0.25, "Ti 3d": 1.05, "As 4s": 0.002, "As 4p": 0.077}}, "structure": {"cell": {"a": 6.633, "b": 11.486, "c": 6.636, "beta": 109.5}, "sites": [["Sc", "2a", 0, 0, 0], ["Sc", "4g", 0, 0.3311, 0], ["Sc", "4h", 0, 0.1661, 0.5], ["Ti", "2d", 0, 0.5, 0.5], ["As", "4i", 0.257, 0, 0.7463], ["As", "8j", 0.2442, 0.3372, 0.7446]], "relaxed_in": "r²SCAN", "starting_structure": "a calculated one from the Alexandria database"}, "ground_state": {"method": "r²SCAN", "program": "our DFT code", "energy_above_hull_meV_per_atom": 20, "magnetic_order": "none"}, "notes_on_the_results": {"notes": ["Part of Sc 3d lies far down, among the s bands, which pull its lower mark down to −7.9 eV, and can pull its centre too, which comes out at −2.84 eV, so neither is given as a value.", "Within 1.5 eV of the Fermi level the density of states, per eV and atom and averaged over about 0.1 eV, is highest (1.23) at +1.20 eV. Within 1.5 eV of the Fermi level it is lowest (0.11) at −0.80 eV."]}, "run_times": {"this_property": ["Our DFT code, r²SCAN single point with density of states (12 atoms, 294 k-points, 1,584-point k-mesh for the density of states): 49 s on 16 vCPUs (AMD EPYC)."]}}